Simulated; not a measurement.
{"formula": "Pt5Ag", "space_group": "P4/mmm", "property": "relaxed structure and formation energy", "method": {"name": "r²SCAN", "program": "dft", "known_error": "On alloys and other crystals with few anions or none in our tests, it missed measured formation enthalpies by 0.05 eV per atom and volumes by 1.5% on average. Its competing phases and elements may have used any of our builds. Put on one zero, their energies agreed within 0.13 meV per atom in nine of ten, but about one magnetic run in fifty ended in another state."}, "notes": ["A learned potential took the relaxation's first steps, and DFT finished it. No distortion of lower symmetry was looked for, except any that an order of spins or orbitals brings, so the crystal may be unstable against one.", "The values with spin–orbit coupling rest on a further run, with no atom moved and the spins started along c. All the others leave it out.", "The hull is built from a list of measured and predicted phases of these elements, in the same method. Most of those were relaxed by a learned potential and then loosely by DFT, which in a few left the potential's cell as it was.", "In our tests the cohesive energies of 22 transition metals missed by 0.4 eV per atom on average, and a compound carries its elements' errors in proportion.", "The states at the Fermi level are averaged over about 0.1 eV.", "A label such as Pt1 counts that element's sites, in the structure's order.", "The formation energy is relative to fcc Pt and fcc Ag.", "Our list of phases has no other structure of this formula, so none was compared."], "caution": "Some of these results are doubtful; see the notes after them.", "structure": {"cell": {"a": 2.78, "c": 12.099}, "sites": [["Pt", "1a", 0, 0, 0], ["Pt", "2g", 0, 0, 0.3255], ["Pt", "2h", 0.5, 0.5, 0.1626], ["Ag", "1d", 0.5, 0.5, 0.5]], "relaxed_in": "r²SCAN", "before_relaxation": {"source": "a calculated one from the Alexandria database", "space_group": "P4/mmm", "cell": {"a": 2.798, "c": 12.228}, "sites": [["Pt", "1a", 0, 0, 0], ["Pt", "2g", 0, 0, 0.3254], ["Pt", "2h", 0.5, 0.5, 0.1627], ["Ag", "1d", 0.5, 0.5, 0.5]]}}, "values": {"formation_energy_eV_per_atom": 0.005, "energy_above_hull_meV_per_atom": 32, "cohesive_energy_eV_per_atom": 5.21, "band_gap_eV": 0.0, "states_at_fermi_level_per_eV_per_atom": 1.36, "unenhanced_sommerfeld_coefficient_mJ_per_K2_per_mol_of_atoms": 3.2, "density_g_per_cm3": 19.24, "volume_Å3_per_atom": 15.58, "magnetic_order": "ferromagnetic", "kind_of_order_is_decided_in_this_method": false, "net_moment_μB_per_formula_unit": 0.72, "formation_energy_with_spin_orbit_eV_per_atom": 0.01, "band_gap_with_spin_orbit_eV": 0.0, "dimensions_of_bonding": 3, "is_polar": false, "nearest_neighbours_Å": {"Ag–Ag": 2.78, "Pt–Pt": 2.78}, "neighbours": {"Pt1": "12 Pt at 2.78 Å [cuboctahedron]", "Pt2": "8 Pt at 2.78 Å and 4 Ag at 2.88 Å [cuboctahedron]", "Pt3": "12 Pt at 2.78 Å [cuboctahedron]", "Ag": "4 Ag at 2.78 Å and 8 Pt at 2.88 Å [cuboctahedron]"}, "lowest_mixture_of_other_formulas": [{"formula": "Pt", "share_of_atoms": 0.667}, {"formula": "PtAg", "space_group": "R-3m", "share_of_atoms": 0.333, "formation_energy_eV_per_atom": -0.082, "structure_is_from": "the Materials Project"}], "energy_above_that_mixture_meV_per_atom": 32}, "notes_on_the_results": {"notes": ["The relaxed crystal is itself among the listed phases, one from Alexandria.", "The magnetic order is undecided, since the lowest states are too close to rank with confidence. DFT often gives a metal weak moments that the real one lacks, so this one's may not be real.", "Its states at the Fermi level have no value with spin–orbit coupling, since the ground state and the further runs with it and without it don't all have the same net moment, which may or may not be the coupling's doing.", "The moments vanish in a run with spin–orbit coupling, so the magnetic order that is given may exist only without it."]}, "run_times": {"relaxation_and_ground_state": ["The learned potential PET-MAD, first guess at the structure, which DFT may not use (6 atoms): 13 s on 4 vCPUs (AMD EPYC).", "r²SCAN single point, 34 runs: from 6 s (6 atoms, 324 k-points, light settings) to 74 s (12 atoms, 200 k-points, spin-polarised, light settings) on 4 vCPUs (AMD EPYC), summing to 17 min.", "r²SCAN single point, 4 runs (12 atoms, 200 k-points, spin-polarised, light settings): 11 to 17 s each on 16 vCPUs (AMD EPYC), summing to 53 s.", "r²SCAN relaxation, 3 runs (6 atoms, 5 steps): from 10 s (900 k-points) to 19 s (900 k-points, spin-polarised) on 16 vCPUs (AMD EPYC), summing to 42 s.", "r²SCAN single point with band energies (6 atoms, 900 k-points, bands at 238 k-points, spin-polarised): 18 s on 16 vCPUs (AMD EPYC).", "r²SCAN single point with density of states (6 atoms, 363 k-points, 2,904-point k-mesh for the density of states, spin-polarised): 9 s on 16 vCPUs (AMD EPYC).", "r²SCAN+SOC single point with density of states, 2 runs (6 atoms, 363 k-points, 2,904-point k-mesh for the density of states): 25 to 37 s each on 16 vCPUs (AMD EPYC).", "r²SCAN+SOC single point with density of states (6 atoms, 363 k-points, 2,904-point k-mesh for the density of states): 3.9 min on 16 vCPUs (AMD EPYC).", "Together these used 3.0 vCPU-hours."]}}